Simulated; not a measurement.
{"formula": "Y2RuGa3", "space_group": "R-3m", "property": "electric field gradients and quadrupole couplings", "method": {"name": "r²SCAN", "program": "dft", "known_error": "In our tests on 74 crystals, 83 quadrupole couplings of various elements lay typically 10% from the measured ones, and within 25% four times in five, though small ones can be far off."}, "notes": ["The gradients are for atoms at rest. Vzz is the tensor's principal value of largest size. A coupling is the size of eQVzz/h, for the isotope's tabulated quadrupole moment Q (Stone, IAEA, INDC(NDS)-0833, 2021)."], "caution": "Some of these results are doubtful; see the notes after them.", "values": {"sites": {"Y": {"Vzz_1e21_V_per_m2": 4.54, "asymmetry": 0.0}, "Ru": {"Vzz_1e21_V_per_m2": 5.17, "asymmetry": 0.0, "isotope": "101Ru", "quadrupole_coupling_size_MHz": 57.5, "highest_NQR_line_MHz": 17.3}, "Ga": {"Vzz_1e21_V_per_m2": -7.71, "asymmetry": 0.51, "Vzz_axis": "at 28° to its shortest bond (to Ru)", "isotope": "69Ga", "quadrupole_coupling_size_MHz": 31.9, "highest_NQR_line_MHz": 16.6}}}, "structure": {"cell": {"a": 5.425, "c": 13.077}, "sites": [["Y", "6c", 0, 0, 0.3735], ["Ru", "3a", 0, 0, 0], ["Ga", "9d", 0.5, 0, 0.5]], "relaxed_in": "r²SCAN", "starting_structure": "a calculated one from the Alexandria database"}, "ground_state": {"method": "r²SCAN", "program": "dft", "energy_above_hull_meV_per_atom": 67, "magnetic_order": "none"}, "notes_on_the_results": {"notes": ["By Löwdin's projections, Ga's p orbital along the axis of Vzz holds 0.92 electrons, and the two across it 0.73 each on average. These counts move charge from anions to cations, so they compare only between sites with like neighbours, and to about 0.03 electron. In our tests an imbalance of under 0.2 electron followed the gradient poorly.", "At Y and Ru, a coarser mesh of k-points may change the gradient by up to a quarter, or by 0.04 × 10²¹ V/m² where it is small.", "The remaining notes are on the crystal's structure and ground state.", "The crystal lies 67 meV per atom above another structure of this formula, one from Alexandria in space group P6_3/mmc."]}, "run_times": {"this_property": ["r²SCAN single point with electric field gradients (6 atoms, 15×15×15 k-mesh): 14 s on 16 vCPUs (Intel Xeon).", "r²SCAN single point with electric field gradients (6 atoms, 12×12×12 k-mesh): 45 s on 4 vCPUs (Intel Xeon).", "r²SCAN single point (6 atoms, 9×9×9 k-mesh): 27 s on 4 vCPUs (Intel Xeon).", "Together these used 8.5 vCPU-minutes."]}}